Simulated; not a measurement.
{"formula": "C2H14F4N2O2V", "space_group": "P-1", "property": "magnetic ordering temperature, exchange couplings and magnons", "method": {"name": "r²SCAN+U+rVV10 (U = 1 eV on V) fit to collinear orders' energies, with a classical Monte Carlo", "program": "The DFT code and UppASD 6.0.2", "known_error": "On oxides and fluorides with a U it was mostly too low, and came within a quarter of the measured ordering temperature for 7 of 9 in our first test but only 1 of 11 in a second, where it gave 0.1 to 2 times the measured one, and it was far too high for a ferromagnetic iodide."}, "notes": ["These values belong to the calculated collinear order, which may well not be the real one, and another order would have others.", "The couplings are from the energies of collinear orders, with the relaxed crystal held. 18 runs were made, in cells of up to 100 atoms. The k-meshes have 12 to 27 points.", "The model leaves out anisotropy, which can hold a collinear order against a small gain.", "The Curie–Weiss temperature is much rougher than an ordering temperature, and can have the wrong sign where couplings compete.", "A coupling's neighbours are the number of such pairs that an atom of its first site has, on average.", "With the same couplings, quantum spins S would have mean-field and Curie–Weiss temperatures (S + 1)/S times as large as these classical ones.", "With a U the couplings and magnons may still be too strong. Classical spins order too low, which can hide that in the temperature.", "The remaining notes are on the crystal's structure and ground state.", "r²SCAN+U+rVV10 can choose the wrong magnetic order, or give one to a crystal that really has none.", "A U can give moments to a compound with one d electron that really has none, as it does the metal SrVO₃, and VO₂, whose ions really pair."], "caution": "Some of these results are doubtful; see the notes after them.", "structure": {"cell": {"a": 6.875, "b": 7.689, "c": 7.846, "alpha": 111.1, "beta": 90.63, "gamma": 90.76}, "sites": [["N", "2i", 0.2217, 0.3167, 0.0391], ["N", "2i", 0.2575, 0.7928, 0.3989], ["H", "2i", 0.1274, 0.7196, 0.3586], ["H", "2i", 0.145, 0.3772, 0.4252], ["H", "2i", 0.1672, 0.0693, 0.537], ["H", "2i", 0.156, 0.0374, 0.8755], ["H", "2i", 0.1284, 0.3199, 0.1413], ["H", "2i", 0.1486, 0.3661, 0.9506], ["H", "2i", 0.1593, 0.9922, 0.2933], ["H", "2i", 0.3009, 0.7822, 0.5208], ["H", "2i", 0.3858, 0.1257, 0.8352], ["H", "2i", 0.3583, 0.7208, 0.3041], ["H", "2i", 0.3528, 0.0685, 0.0329], ["H", "2i", 0.3399, 0.4042, 0.0946], ["H", "2i", 0.3747, 0.3727, 0.4175], ["H", "2i", 0.3843, 0.0492, 0.412], ["V", "2i", 0.2555, 0.6072, 0.7828], ["C", "2i", 0.2404, 0.9888, 0.4117], ["C", "2i", 0.2831, 0.1232, 0.9385], ["O", "2i", 0.239, 0.7209, 0.9983], ["O", "2i", 0.2644, 0.4483, 0.4777], ["F", "2i", 0.0473, 0.7283, 0.6985], ["F", "2i", 0.0698, 0.4066, 0.7604], ["F", "2i", 0.4406, 0.7555, 0.7067], ["F", "2i", 0.4638, 0.4444, 0.7891]], "relaxed_in": "r²SCAN+U+rVV10 (U = 1 eV on V)", "starting_structure": "a measured one from the Crystallography Open Database"}, "values": {"curie_temperature_K": null, "mean_field_temperature_K": null, "curie_weiss_temperature_K": 0.11, "model_keeps_the_order": false, "magnon_bandwidth_meV": null, "mean_spins_with_what_they_induce_μB": {"V": 1.0}, "chief_couplings": [{"pair": "V–V", "distance_Å": 5.38, "neighbours": 1, "J_meV": 0.02}, {"pair": "V–V", "distance_Å": 5.38, "neighbours": 1, "J_meV": 0.01}, {"pair": "V–V", "distance_Å": 5.44, "neighbours": 1, "J_meV": 0.0}, {"pair": "V–V", "distance_Å": 5.55, "neighbours": 1, "J_meV": 0.0}, {"pair": "V–V", "distance_Å": 6.62, "neighbours": 1, "J_meV": 0.0}]}, "ground_state": {"method": "r²SCAN+U+rVV10", "program": "dft", "energy_above_hull_meV_per_atom": 61, "magnetic_order": "ferromagnetic", "kind_of_order_is_decided_in_this_method": false}, "notes_on_the_results": {"notes": ["They are fitted to E = −Σ J e·e over pairs of unit vectors, so a positive J favours parallel spins. There are 7 couplings, out to 6.9 Å, which take in those of longer bonds. Of the couplings, 2 are too small to tell from none, and taken as none. The fit misses the energies by 0.00 meV per spin, where those energies span 0.04 meV per spin.", "All of one atom's couplings add up to: V +0.03 meV.", "Cooled in UppASD, the model ends in another collinear order, 0.01 meV per spin below this order. That gain is 33.9% of the cooled state's energy. In that state the V–V pairs at 5.44 Å that are parallel in this order have a mean cosine of −1.00, and the V–V pairs at 5.55 Å that are parallel in this order have a mean cosine of −1.00.", "In a classical Monte Carlo (UppASD) the cooled state orders at 0.09 K, against 0.17 K in mean field. Since that state isn't the collinear order that was calculated, neither of its temperatures is given as a value.", "The remaining notes are on the crystal's structure and ground state.", "Its volume ends 6% smaller than in the measured structure from which it began. The calculation leaves out thermal and zero-point expansion.", "The magnetic order is undecided, since the lowest states are too close to rank with confidence.", "The gap depends on the order: in r²SCAN+U+rVV10 and on the same k-points, another state, with opposed spins and no net moment, has a gap that is 0.07 eV wider."]}, "run_times": {"this_property": ["r²SCAN+U+rVV10 single point, 18 runs (spin-polarised): from 13 s (100 atoms, 12 k-points) to 30 s (100 atoms, 3×3×3 k-mesh) on 16 vCPUs (AMD EPYC), summing to 5.7 min.", "UppASD, classical Heisenberg Monte Carlo temperature scan with the model's ground state (2 spins and 5 couplings per cell, supercells of some thousands of spins): 27 s on 16 vCPUs (AMD EPYC).", "Together these used 98 vCPU-minutes."]}}